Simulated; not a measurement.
{"formula": "CsCdNpS3", "space_group": "Cmcm", "property": "refractive index and optical absorption", "method": {"name": "r²SCAN+rVV10 by independent particles, moved to HSE06's gap, without excitons, local fields, phonons or spin–orbit coupling", "program": "dft", "known_error": "We have no test on magnets, and in our tests on 54 other crystals with direct gaps over 1.2 eV, it missed the refractive index measured below the gap by 3% on average."}, "notes": ["In a magnet one shift for all transitions is crude, and those within an ion's own shell, which colour many such crystals, are missing. With Np, spin–orbit coupling could lower the edge by anything from almost nothing to about 1.2 eV, and no value from this spectrum is corrected for that. If p, d or f levels of Np form a band edge, spin–orbit coupling mixes them, which can brighten a weak or forbidden transition, though not one that parity forbids, and can shrink the spread between polarisations. r²SCAN+rVV10 misplaces the f levels of Np, so the transitions from or to them are unreliable.", "Spin–orbit coupling, which is left out, splits a partly filled f shell, and may change the gap and this spectrum markedly.", "The onsets share the error of HSE06's gap. We have no test on such magnets, and in our tests on four magnetic dioxides of actinides HSE06 missed the measured gap by 0.3 eV on average.", "The remaining notes are on the crystal's structure and ground state.", "A partly filled 5f shell has several states in r²SCAN, and a calculation can end in one that is up to 0.1 eV per atom above the lowest, with another gap and another ranking of the magnetic orders.", "The ground state's moments on neptunium are the spins alone, without the orbital moments that spin–orbit coupling brings. The real moments on neptunium, and their order, may be quite different, or they may vanish.", "r²SCAN puts the filled 5f levels of neptunium too high and the empty ones too low, so the real gap may be much wider than r²SCAN's.", "With spin–orbit coupling a gap in r²SCAN+rVV10 is usually too narrow, so it needn't be nearer the real one than the gap without.", "r²SCAN+rVV10 can choose the wrong magnetic order, or give one to a crystal that really has none."], "caution": "Some of these results are doubtful; see the notes after them.", "structure": {"cell": {"a": 4.224, "b": 15.237, "c": 10.952}, "sites": [["Cs", "4c", 0, 0.2612, 0.25], ["Cd", "4c", 0, 0.5433, 0.25], ["Np", "4a", 0, 0, 0], ["S", "4c", 0, 0.9444, 0.25], ["S", "8f", 0, 0.3802, 0.5499]], "relaxed_in": "r²SCAN+rVV10", "starting_structure": "a calculated one from the Open Quantum Materials Database"}, "values": {"refractive_index_at_long_wavelengths": 2.2, "electronic_permittivity": 4.86, "refractive_index_at_589_nm": 2.34, "refractive_index_at_589_nm_by_polarisation": {"along a": 2.43, "along b": 2.17, "along c": 2.41}, "birefringence_at_long_wavelengths": 0.175, "birefringence_at_589_nm": 0.256, "abbe_number": null, "onset_of_direct_absorption_at_1_per_μm_eV": 2.67, "onset_above_band_gap_eV": 0.28, "onset_of_direct_absorption_at_10_per_μm_eV": 3.02, "direct_absorption_at_589_nm_per_μm": 0, "efficiency_of_an_ideal_solar_cell_0.5_μm_thick_by_direct_absorption_percent": 8.8}, "ground_state": {"method": "r²SCAN+rVV10", "program": "dft", "energy_above_hull_meV_per_atom": 14, "magnetic_order": "antiferromagnetic"}, "notes_on_the_results": {"notes": ["Every transition is moved up by 1.10 eV, which makes the least direct gap 2.39 eV, as in HSE06. That is also its band gap.", "The transition across r²SCAN+rVV10's least direct gap is weak: its Kane energy 2|p|²/m is 0.09 eV, as a mean over polarisations (0.00 along a, 0.00 along b and 0.26 along c). The first transition at that point whose mean Kane energy is 1 eV or more lies 1.97 eV higher.", "Some polarisation reaches 1 per μm at 2.64 eV, and at 2.92 eV all of them do, a spread of 0.27 eV. By axis, it is first reached at 2.73 eV along a, 2.92 eV along b and 2.64 eV along c.", "Up to 9 eV, the mean ε₂, smoothed by 0.1 eV, has peaks of 2.4 at 3.4 eV and 7.0 at 6.9 eV.", "The mean index rises by 0.1671 from 656 to 486 nm, for an Abbe number of 8.0, which doesn't count, since the crystal absorbs at or near those wavelengths.", "Sunlight (AM1.5G) offers 7.7 mA/cm² above the band gap of 2.39 eV, of which a film 500 nm thick on a mirror, with no reflection at its front, absorbs 4.6. With only the radiative loss of a perfect absorber with that gap, a film's efficiency would be 8.8%.", "The order of its spins splits polarisations that the given structure makes alike, so the spread of the onsets is unsure, and the birefringence may owe something to that order."]}, "run_times": {"this_property": ["HSE06 single point with band energies, 2 runs (24 atoms, 12 k-points, bands at 9 k-points, spin-polarised): 26 to 53 min each on 32 vCPUs (Intel Xeon).", "PBEsol+U single point, 2 runs (24 atoms, 4 k-points, spin-polarised): 28 s to 8.7 min each on 4 vCPUs (Intel Xeon).", "PBEsol+U search for the lowest filling of the orbitals (24 atoms, 4 k-points, spin-polarised, light settings): 9.3 min on 4 vCPUs (Intel Xeon).", "r²SCAN+rVV10 single point with independent-particle optics, 2 runs (24 atoms, 60 k-points, spin-polarised): 11 min (1 k-point for the optics, 86 empty bands) and 94 min (172 empty bands, k·p interpolation between the k-points) on 16 vCPUs (Intel Xeon).", "Together these used 71 vCPU-hours."]}}